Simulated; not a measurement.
{"formula": "Sc5WRu6", "space_group": "Cmmm", "property": "optical response and colour of a metal", "method": {"name": "r²SCAN", "program": "dft", "known_error": "In our tests on 21 metals, its reflectance near 633 nm missed the measured one by 4 percentage points in the median, but by 19 to 28 in copper, TiN and AuAl₂, and in an earlier test by 38 in VN."}, "notes": ["The spectrum is that of independent particles, without local fields or spin–orbit coupling. The free electrons' damping isn't calculated, but taken as 0.1 eV. The transitions between bands are smeared by 0.1 eV, and their lifetimes, which would smooth peaks and dips, are left out.", "A reflectance is a flat surface's at normal incidence, and the colour is that of its mirror reflection in daylight. They and ε are means over polarisations. The film is free-standing and has that mean ε, and the sunlight is AM1.5G. The sphere is far smaller than the wavelength, and a value for a range is a mean over photon energy. The dip is the lowest clear local minimum from 390 to 750 nm, and its place is only rough.", "The lowest plasmon is taken as the first energy at which ε₁ rises through zero with an ε₂ under 2, or under 5 if that zero is sharp. The strongest peak of energy loss can lie far higher. Over 8 eV ε₁ often grazes zero, so the plasmon can be many eV wide, and another zero could have counted. Its energy hasn't been tested against measurement."], "values": {"unscreened_plasma_energy_of_free_electrons_eV": 5.43, "least_unscreened_plasma_energy_over_polarisations_eV": 5.27, "polarisation_of_plasmon_and_onset": "none, as they are those of the mean ε", "lowest_plasmon_eV": 11.7, "interband_onset_eV": null, "reflectance_percent": {"450 nm": 51, "550 nm": 52, "633 nm": 52, "650 nm": 52}, "permittivity_at_633_nm": {"ε1": 7.9, "ε2": 24}, "dip_in_reflectance": {"wavelength_nm": 410, "reflectance_percent": 48}, "interband_ε2": {"0.5 eV": 39, "0.75 eV": 22, "1 eV": 8.7, "1.25 eV": 8.4, "1.5 eV": 17, "2 eV": 23, "3 eV": 18, "5 eV": 14}, "colour_CIELAB": {"L*": 77, "a*": 0, "b*": 1, "C*": 1}, "sunlight_absorbed_by_an_opaque_piece_percent": 44, "daylight_through_a_10_nm_film_percent": 19, "width_of_hyperbolic_range_eV": 0.0, "absorption_of_a_small_sphere_in_water_um2_per_um3": {"400 to 700 nm": 11, "700 to 1350 nm": 6.6}, "mean_interband_ε2_from_800_to_2500_nm": 17}, "structure": {"cell": {"a": 4.487, "b": 13.442, "c": 6.359}, "sites": [["Sc", "2a", 0, 0, 0], ["Sc", "4i", 0, 0.3333, 0], ["Sc", "4j", 0, 0.332, 0.5], ["W", "2d", 0, 0, 0.5], ["Ru", "4l", 0, 0.5, 0.2645], ["Ru", "8n", 0, 0.1601, 0.2567]], "relaxed_in": "r²SCAN", "starting_structure": "a calculated one from the Alexandria database"}, "ground_state": {"method": "r²SCAN", "program": "dft", "energy_above_hull_meV_per_atom": 0, "magnetic_order": "none"}, "notes_on_the_results": {"notes": ["The free electrons' plasma energy is 5.43 eV (5.5 along a, 5.3 along b and 5.5 along c). The mean ε₁ first rises through zero at 1.20 eV, but with an ε₂ of 9.4 that is too damped to count as a plasmon. The lowest zero that is sharp, or has little loss, is the plasmon at 11.70 eV.", "Up to 8 eV, the mean ε₂ of the transitions between bands has a local peak of 24 at 1.9 eV. It is already over 1 at 0.3 eV, the lowest energy that is looked at, so no onset is given. A clear window, in which it stays under 1 just above the plasmon, is looked for only where the plasmon lies under 5 eV.", "At 633 nm, depending on the polarisation, it reflects 50% along a, 52% along b and 56% along c, a contrast of 6 points.", "Between 0.5 and 5 eV, a small sphere of it in water absorbs with its most prominent peak at 1.16 eV, where its cross-section for each volume is 13 μm² per μm³ and ε is −3.8 + 8.8i for the polarisation that absorbs most. By 5 eV that cross-section has risen further, to 37. The sphere's plasmon needs ε₁ near −3.5 and a small ε₂.", "From 3.66 eV to 3.94 eV, ε₁ is negative for one polarisation and positive for another. But to count as hyperbolic it has to be larger in size than ε₂ in both, and no such range is 0.05 eV wide. Within that stretch it comes nearest at 3.72 eV, where ε is 1.5 + 21i along a, −1.6 + 21i along b and 1.4 + 20i along c."]}, "run_times": {"this_property": ["r²SCAN single point with independent-particle optics (12 atoms, 320 k-points, 118 empty bands, k·p interpolation between the k-points): 90 min on 4 vCPUs (AMD EPYC)."]}}